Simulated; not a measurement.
{"formula": "Li2PbP2O7", "space_group": "R32", "property": "spin–orbit splittings at the band edges", "method": {"name": "r²SCAN with spin–orbit coupling", "program": "dft", "known_error": "In our tests on 11 semiconductors with no atom heavier than tellurium, r²SCAN's split-off energies were typically 5% under the measured ones (in Carrier and Wei, arXiv:cond-mat/0403409), while its gaps are usually too narrow, and its spin splittings have had only one test against measurement (Sakano et al., arXiv:1205.3005)."}, "notes": ["The bands, and so the gap, were made self-consistent with spin–orbit coupling, with no atom moved.", "Coordinates of k are in the reciprocal axes of the conventional cell.", "The remaining notes are on the crystal's structure and ground state.", "The gap in r²SCAN is typically 20 to 30% too narrow, by our tests.", "With spin–orbit coupling a gap in r²SCAN is usually too narrow, so it needn't be nearer the real one than the gap without."], "structure": {"cell": {"a": 5.27, "c": 21.622}, "sites": [["Li", "6c", 0, 0, 0.245], ["Pb", "3a", 0, 0, 0], ["P", "6c", 0, 0, 0.4265], ["O", "3b", 0, 0, 0.5], ["O", "18f", 0.029, 0.2905, 0.4068]], "relaxed_in": "r²SCAN", "starting_structure": "a calculated one from the Alexandria database"}, "values": {"r²SCAN_gap_without_the_coupling_eV": 5.04, "r²SCAN_gap_with_the_coupling_eV": 4.4, "valence_top_at": "zone-boundary point k = (0, 0, 1.5)", "conduction_bottom_at": "near k = (0.39, 0, 0.14)", "valence_spin_splitting_meV": 0, "valence_spin_splitting_coefficient_α_eV_Å": "under 0.05", "conduction_spin_splitting_meV": 56, "conduction_spin_splitting_coefficient_α_eV_Å": 0.2}, "ground_state": {"method": "r²SCAN", "program": "dft", "energy_above_hull_meV_per_atom": 60, "magnetic_order": "none"}, "notes_on_the_results": {"notes": ["Without the coupling, the conduction edge at the zone-boundary point k = (0.5, 0, 0.5) has three levels within 1.58 eV. With it, the second pair of levels there lies 1.46 eV higher than the first, and the third 2.43 eV higher. The closest fit to one threefold level has a split-off energy of 1.57 eV. That doesn't count as a value, since levels so far apart may be unrelated, and fit by chance.", "Without the coupling, the valence edge isn't a threefold level that lies clear of the other bands, so it gets no split-off energy.", "Spins at the valence edge: the band's two branches lie within 1 meV of each other. Near the zone-boundary point k = (0, 0, 1.5) they have no splitting that is linear in k, or one with a coefficient under 0.05 eV Å. The fit gives about 0.006, which is too small to be resolved here.", "Spins at the conduction edge: the band's two branches lie 56 meV apart. The edge lies 0.185 Å⁻¹ from the zone-boundary point k = (0.5, 0, 0.5), where time reversal makes them meet, and 17 meV lower than the band there. Near that point they part by 2αk, with a linear coefficient α of 0.20 eV Å along [2 1 1] and 0.07 across it. The spins keep mostly to one axis, along [0 0 1]. Their component along it makes up 93% of their squared length, with each direction of k weighted by its splitting squared. But the spin–orbit field that splits the branches keeps less to one axis than the spins do, since they follow it more fully along some axes than along others. The field's share, which is the largest α² over the sum of α² along α's three principal axes, is 84%, and counts as the overall share. Rashba's pattern makes up 2% of the spins' squared length, with the same weights."]}, "run_times": {"this_property": ["r²SCAN+SOC single point with band energies (12 atoms, 108 k-points, with a search for the band edges over many further k-points): 24 s on 16 vCPUs (Intel Xeon)."]}}